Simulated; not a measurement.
{"formula": "BaMg2PdAl", "space_group": "P4/mmm", "property": "electric field gradients and quadrupole couplings", "method": {"name": "r²SCAN", "program": "our DFT code", "known_error": "These runs use our DFT code's usual PAW data, as the ground state did."}, "notes": ["The gradients are for atoms at rest. Vzz is the tensor's principal value of largest size. A coupling is the size of eQVzz/h, for the isotope's tabulated quadrupole moment Q (Stone, IAEA, INDC(NDS)-0833, 2021).", "The gradients are those of the magnetic state, whose order, uneven filling of the orbitals or slight distortion can give a site a gradient or an asymmetry that the structure's symmetry forbids. Where it makes a site's atoms differ, the largest is given. An NQR line leaves out the hyperfine field of that order, which would split it.", "The remaining notes are on the crystal's structure and ground state.", "r²SCAN can give a metal moments that are too large, or that the real one lacks, and can choose the wrong order."], "caution": "Some of these results are doubtful; see the notes after them.", "values": {"sites": {"Ba": {"Vzz_1e21_V_per_m2": 0.78, "asymmetry": 0.0, "isotope": "137Ba", "quadrupole_coupling_size_MHz": 4.45, "highest_NQR_line_MHz": 2.22}, "Mg": {"Vzz_1e21_V_per_m2": -3.76, "asymmetry": 0.12, "isotope": "25Mg", "quadrupole_coupling_size_MHz": 18.1, "highest_NQR_line_MHz": 5.41}, "Pd": {"Vzz_1e21_V_per_m2": -2.93, "asymmetry": 0.0, "isotope": "105Pd", "quadrupole_coupling_size_MHz": 46.8, "highest_NQR_line_MHz": 14.0}, "Al": {"Vzz_1e21_V_per_m2": -5.85, "asymmetry": 0.0, "Vzz_axis": "along c (towards a neighbouring Pd)", "isotope": "27Al", "quadrupole_coupling_size_MHz": 20.7, "highest_NQR_line_MHz": 6.22}}}, "structure": {"cell": {"a": 5.13, "c": 4.894}, "sites": [["Ba", "1a", 0, 0, 0], ["Mg", "2e", 0, 0.5, 0.5], ["Pd", "1d", 0.5, 0.5, 0.5], ["Al", "1c", 0.5, 0.5, 0]], "relaxed_in": "r²SCAN", "starting_structure": "a calculated one from the Alexandria database"}, "ground_state": {"method": "r²SCAN", "program": "our DFT code", "energy_above_hull_meV_per_atom": 68, "magnetic_order": "ferromagnetic"}, "notes_on_the_results": {"notes": ["By Löwdin's projections in our DFT code, Al's p orbital along the axis of Vzz holds 1.05 electrons, and the two across it 0.76 each on average. These counts move charge from anions to cations, so they compare only between sites with like neighbours, and to about 0.03 electron. In our tests such counts followed large changes of a gradient, but not always those of about 10%.", "The gradient at Pd is what is left of large parts that cancel. In our repeats of gradients over 0.3 × 10²¹ V/m² that passed our other checks, our DFT code's and VASP's sizes differed by over a quarter at 3 of 36 sites of Pd.", "At Ba, Mg and Pd, a coarser mesh of k-points may change the gradient by up to a quarter, or by 0.04 × 10²¹ V/m² where it is small."]}, "run_times": {"this_property": ["Our DFT code, r²SCAN single point with electric field gradients (5 atoms, 3,168 k-points, spin-polarised): 81 s on 4 vCPUs (Intel Xeon).", "Our DFT code, r²SCAN single point with electric field gradients on a coarser k-mesh as a check (5 atoms, 1,458 k-points, spin-polarised): 1.8 min on 4 vCPUs (Intel Xeon).", "Our DFT code, r²SCAN single point (5 atoms, 768 k-points, spin-polarised): 50 s on 4 vCPUs (AMD EPYC).", "Together these used 16 vCPU-minutes."]}}